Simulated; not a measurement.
{"formula": "K2Mg2O3", "space_group": "P2_1/c", "property": "relaxed structure and formation energy", "method": {"name": "r²SCAN", "program": "dft", "known_error": "On oxides and halides in our tests, it missed measured formation enthalpies by 0.07 eV per atom and volumes by 1% on average. Its competing phases and elements may have used any of our builds. Put on one zero, their energies agreed within 0.13 meV per atom in nine of ten, but about one magnetic run in fifty ended in another state."}, "notes": ["A learned potential took the relaxation's first steps, and DFT finished it. No distortion of lower symmetry was looked for, except any that an order of spins or orbitals brings, so the crystal may be unstable against one.", "The hull is built from a list of measured and predicted phases of these elements, in the same method. Most of those were relaxed by a learned potential and then loosely by DFT, which in a few left the potential's cell as it was.", "A label such as O1 counts that element's sites, in the structure's order.", "The formation energy is relative to bcc K, hcp Mg and O₂ molecules.", "The relaxed crystal is itself among the listed phases, one from the Materials Project.", "The gap in r²SCAN is typically 20 to 30% too narrow, by our tests."], "structure": {"cell": {"a": 5.864, "b": 6.195, "c": 6.315, "beta": 113.79}, "sites": [["K", "4e", 0.1794, 0.1286, 0.4275], ["Mg", "4e", 0.3371, 0.6071, 0.576], ["O", "2a", 0, 0, 0], ["O", "4e", 0.4171, 0.6427, 0.2948]], "relaxed_in": "r²SCAN", "before_relaxation": {"source": "a calculated one from the Materials Project", "space_group": "P2_1/c", "cell": {"a": 5.854, "b": 6.207, "c": 6.308, "beta": 113.7}, "sites": [["K", "4e", 0.179, 0.1301, 0.4276], ["Mg", "4e", 0.3372, 0.6085, 0.5756], ["O", "2a", 0, 0, 0], ["O", "4e", 0.4165, 0.6415, 0.2937]]}}, "values": {"formation_energy_eV_per_atom": -2.184, "energy_above_hull_meV_per_atom": 23, "cohesive_energy_eV_per_atom": 4.13, "band_gap_eV": 3.72, "gap_is_direct": true, "least_direct_gap_eV": 3.72, "density_g_per_cm3": 2.77, "volume_Å3_per_atom": 14.99, "magnetic_order": "none", "dimensions_of_bonding": 3, "is_polar": false, "nearest_neighbours_Å": {"Mg–O": 1.95, "K–O": 2.6}, "neighbours": {"K": "6 O (4 at 2.60 to 2.75 and 2 at 3.20 Å), 1 K at 3.06 Å and 2 Mg at 3.09 and 3.13 Å [1 more O at 3.56 Å]", "Mg": "4 O at 1.95 to 2.05 Å [MgO₄ tetrahedron, angles 93 to 117°]", "O1": "2 Mg at 1.95 Å (180° apart) and 4 K (2 at 2.60 and 2 at 2.65 Å)", "O2": "3 Mg (1 at 2.00, 1 at 2.02 and 1 at 2.05 Å) and 4 K (1 at 2.71, 1 at 2.75 and 2 at 3.20 Å)"}, "shortest_distances_of_other_pairs_Å": {"Mg–Mg": 2.79}, "lowest_mixture_of_other_formulas": [{"formula": "K6MgO4", "space_group": "P6_3mc", "share_of_atoms": 0.524, "formation_energy_eV_per_atom": -1.512, "structure_is_from": "the Materials Project"}, {"formula": "MgO", "space_group": "Fm-3m", "share_of_atoms": 0.476, "formation_energy_eV_per_atom": -2.973, "structure_is_from": "the Materials Project"}], "energy_above_that_mixture_meV_per_atom": 23}, "notes_on_the_results": {"notes": ["Through its 4 O, Mg shares an edge with 1 Mg, and corners with 5 Mg (Mg–O–Mg 128 to 180°). That count leaves out K.", "Learned potentials relaxed some other structures of this formula and put them higher, and DFT didn't calculate them, so one may still be lower. The nearest is in space group P4_32_12, and is estimated to lie about 20 meV per atom higher.", "No moments survive from a start with parallel spins.", "The band gap is direct, at Γ."]}, "run_times": {"relaxation_and_ground_state": ["The learned potential PET-MAD, first guess at the structure, which DFT may not use (14 atoms): 8 s on 4 vCPUs (AMD EPYC).", "r²SCAN single point, 2 runs (14 atoms): 17 s (48 k-points, spin-polarised) and 20 s (180 k-points) on 4 vCPUs (AMD EPYC).", "r²SCAN relaxation (14 atoms, 48 k-points, 4 steps): 14 s on 4 vCPUs (Intel Xeon Platinum 8488C).", "r²SCAN single point with band energies, 2 runs (14 atoms, 48 k-points): 8 s (bands at 5 k-points) and 28 s (bands at 105 k-points) on 4 vCPUs (Intel Xeon Platinum 8488C).", "Together these used 6.3 vCPU-minutes."]}}